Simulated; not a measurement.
{"formula": "Ba2CrNpS6", "space_group": "C2/m", "property": "band gap", "method": {"name": "HSE06, without phonons or spin–orbit coupling", "program": "dft", "known_error": "We have no test on such magnets, and in our tests on four magnetic dioxides of actinides HSE06 missed the measured gap by 0.3 eV on average."}, "notes": ["Whether the gap is direct is judged in the zone of the magnetic cell, which is twice as large as the crystal's primitive cell and folds its bands.", "HSE06 can open a false gap in a magnetic chalcogenide, pnictide or intermetallic compound of V, Cr, Fe, Co or Ni that is really a metal, or make a real gap far too wide: in one of our tests three times the measured one.", "HSE06 with spin–orbit coupling isn't set up here for magnets.", "Spin–orbit coupling, which is left out, splits a partly filled f shell, and may change this gap markedly.", "The remaining notes are on the crystal's structure and ground state.", "A partly filled 5f shell has several states in r²SCAN, and a calculation can end in one that is up to 0.1 eV per atom above the lowest, with another gap and another ranking of the magnetic orders.", "The ground state's moments on neptunium are the spins alone, without the orbital moments that spin–orbit coupling brings. The real moments on neptunium, and their order, may be quite different, or they may vanish.", "r²SCAN puts the filled 5f levels of neptunium too high and the empty ones too low, so the real gap may be much wider than r²SCAN's.", "The ground state's two gaps alone don't show whether spin–orbit coupling has inverted the bands.", "r²SCAN can choose the wrong magnetic order, or give one to a crystal that really has none."], "values": {"band_gap_eV": 0.86, "gap_type": "direct", "least_direct_gap_eV": 0.86, "band_gap_with_spin_orbit_eV": null}, "structure": {"cell": {"a": 12.062, "b": 6.944, "c": 7.096, "beta": 125.63}, "sites": [["Ba", "4i", 0.2528, 0, 0.7563], ["Cr", "2a", 0, 0, 0], ["Np", "2d", 0, 0.5, 0.5], ["S", "4i", 0.2425, 0, 0.2998], ["S", "8j", 0.0323, 0.2412, 0.7929]], "relaxed_in": "r²SCAN", "starting_structure": "a calculated one from the Alexandria database"}, "ground_state": {"method": "r²SCAN", "program": "dft", "energy_above_hull_meV_per_atom": 61, "band_gap_eV": 0.38, "band_gap_with_spin_orbit_eV": 0.05, "magnetic_order": "antiferromagnetic"}, "run_times": {"this_property": ["HSE06 single point with band energies, 2 runs (20 atoms, 18 k-points, bands at 6 k-points, spin-polarised): 22 to 25 min each on 16 vCPUs (Intel Xeon).", "PBEsol+U single point, 6 runs (20 atoms, 8 k-points, spin-polarised): 16 to 40 s each on 4 vCPUs (Intel Xeon), summing to 2.6 min.", "PBEsol+U search for the lowest filling of the orbitals (20 atoms, 8 k-points, spin-polarised, light settings): 3.0 min on 4 vCPUs (Intel Xeon).", "Together these used 13 vCPU-hours."]}}